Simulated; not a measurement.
{"formula": "Ti2CrCoRh2Al2", "space_group": "P-4m2", "property": "orbital make-up of the electronic states", "method": {"name": "r²SCAN, with Löwdin's projections of the states", "program": "our DFT code", "known_error": "In our tests on 61 crystals, our DFT code and VASP agreed within 0.05 eV on a centre and 1 point on a share nine times in ten, but another choice of orbitals often changes a share by 10 to 60% of itself, and typically moves a centre by 0.1 eV, or by 0.3 for an early metal's d and 0.7 for a metal's p."}, "notes": ["Our DFT code projects the states on free atoms' orbitals, made orthogonal by Löwdin's method, and our own script averages over energy, so counts and shares are approximate.", "A shell's centre is the mean energy of the middle 80% of its filled states, over all its element's atoms, and its marks are the means around their 10% and 90% points. Its count includes its share of the bonds, so a formally empty shell has one too.", "Energies are from the Fermi level, and states are counted down to −12 eV, or −17 for Ti 3d, Cr 3d and Al 3p. A shell may have gaps between its marks, so its centre is a mean and needn't be a level. Weight in a distant band can pull a mark far out, and the centre too.", "Densities of states are of both spins, and are converged to about 5%, except beside narrow peaks and in dips. Those at the Fermi level are averaged over about 0.1 eV, so beside a steep edge they take in its tail.", "The rest of the states lies in shells that aren't named, such as most elements' outer s, or in no orbital, as between the atoms. Most metals' empty p shells aren't projected on, so their neighbours' counts and shares take in part of that weight.", "The remaining notes are on the crystal's structure and ground state.", "r²SCAN puts the magnetic metals Cr, Fe and Co too low in energy beside many of their compounds, so one that has been made can seem unstable, most of all where that element is among its competing phases.", "r²SCAN can give a metal moments that are too large, or that the real one lacks, and can choose the wrong order."], "structure": {"cell": {"a": 4.255, "c": 6.069}, "sites": [["Ti", "2g", 0, 0.5, 0.2559], ["Cr", "1a", 0, 0, 0], ["Co", "1c", 0.5, 0.5, 0.5], ["Rh", "1b", 0.5, 0.5, 0], ["Rh", "1d", 0, 0, 0.5], ["Al", "2g", 0, 0.5, 0.7402]], "relaxed_in": "r²SCAN", "starting_structure": "a calculated one from the Open Quantum Materials Database"}, "values": {"filled_shells": {"Ti 3d": {"electrons_per_atom": 2.8, "centre_eV": -2.46, "lower_mark_eV": -5.1, "upper_mark_eV": -0.6}, "Cr 3d": {"electrons_per_atom": 5.1, "centre_eV": -2.4, "lower_mark_eV": -4.4, "upper_mark_eV": -1.0}, "Co 3d": {"electrons_per_atom": 7.9, "centre_eV": -2.21, "lower_mark_eV": -4.0, "upper_mark_eV": -1.0}, "Rh 4d": {"electrons_per_atom": 8.3, "centre_eV": -3.53, "lower_mark_eV": -5.0, "upper_mark_eV": -1.9}, "Al 3p": {"electrons_per_atom": 2.5, "centre_eV": -3.43, "lower_mark_eV": -5.8, "upper_mark_eV": -1.0}}, "states_at_the_fermi_level_per_eV_per_atom": 0.2, "mean_states_per_eV_per_atom_in_ranges_from_the_fermi_level": {"−1.5 to 0 eV": 0.68, "−0.3 to 0 eV": 0.24, "0 to 0.3 eV": 0.27, "0 to 1.5 eV": 0.79}, "shares_at_the_fermi_level_percent": {"Ti 3d": 37, "Cr 3d": 29, "Rh 4d": 10, "Al 3p": 8, "Co 3d": 7, "the rest": 8}, "states_at_the_fermi_level_per_eV_per_atom_of_its_element": {"Ti 3d": 0.29, "Cr 3d": 0.45, "Co 3d": 0.12, "Rh 4d": 0.081, "Al 3p": 0.065}}, "ground_state": {"method": "r²SCAN", "program": "our DFT code", "energy_above_hull_meV_per_atom": 10, "magnetic_order": "ferrimagnetic"}, "notes_on_the_results": {"notes": ["Within 1.5 eV of the Fermi level the density of states, per eV and atom and averaged over about 0.1 eV, is highest (1.46) at the upper end of that range. Within 1.5 eV of the Fermi level it is lowest (0.17) at +0.05 eV."]}, "run_times": {"this_property": ["Our DFT code, r²SCAN single point with density of states (8 atoms, 384 k-points, 2,816-point k-mesh for the density of states, spin-polarised): 55 s on 16 vCPUs (AMD EPYC)."]}}